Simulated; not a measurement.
{"formula": "CuAuF6", "space_group": "P2_1/c", "property": "magnetic ordering temperature, exchange couplings and magnons", "method": {"name": "r²SCAN+U (U = 3 eV on Cu) fit to collinear orders' energies, with a classical Monte Carlo", "program": "The DFT code and UppASD 6.0.2", "known_error": "Our tests had too few crystals with such spins to give its error."}, "notes": ["The Curie–Weiss temperature is much rougher than an ordering temperature, and can have the wrong sign where couplings compete.", "With the same couplings, quantum spins S would have mean-field and Curie–Weiss temperatures (S + 1)/S times as large as these classical ones.", "With a U the couplings and magnons may still be too strong. Classical spins order too low, which can hide that in the temperature.", "The values leave out spin–orbit coupling.", "The remaining notes are on the crystal's structure and ground state.", "r²SCAN+U can choose the wrong magnetic order, or give one to a crystal that really has none.", "Where Cu is beyond divalent, the gap and the moments can be false: r²SCAN with a U gave both to LaCuO₃, whose films are paramagnetic metals (Wang et al., arXiv:2504.07369, 2025)."], "caution": "The crystal's structure or ground state is in some doubt; see the notes after the results.", "values": {"curie_temperature_K": null}, "structure": {"cell": {"a": 5.208, "b": 5.378, "c": 9.383, "beta": 125.91}, "sites": [["Cu", "2a", 0, 0, 0], ["Au", "2d", 0.5, 0, 0.5], ["F", "4e", 0.1333, 0.046, 0.2582], ["F", "4e", 0.2252, 0.7064, 0.0634], ["F", "4e", 0.3971, 0.1902, 0.0637]], "relaxed_in": "r²SCAN+U (U = 3 eV on Cu)", "starting_structure": "a calculated one from the Alexandria database"}, "ground_state": {"method": "r²SCAN+U", "program": "dft", "energy_above_hull_meV_per_atom": 34, "magnetic_order": "ferrimagnetic"}, "notes_on_the_results": {"notes": ["Without a U, this fit gave KCuF₃ five times its measured temperature, so with spins on Cu none of the figures below is given as a value.", "The couplings are from the energies of collinear orders, with the relaxed crystal held. 13 runs were made, in cells of up to 32 atoms, of which 1 is left out, for moments that changed their sizes or directions. The k-meshes have 24 to 48 points.", "They are fitted to E = −Σ J e·e over pairs of unit vectors, so a positive J favours parallel spins. There are 7 couplings, out to 5.3 Å, which take in those of longer bonds. Of the couplings, 4 are too small to tell from none, and taken as none. The fit misses the energies by 0.24 meV per spin, where those energies span 63 meV per spin. The spins are Cu 1.0 and Au 1.0 μB, by the orders' net moments.", "The chief couplings in meV, each with the first atom's number of such neighbours and how their spins lie: Cu–Au −29.2 (2 at 3.74 Å, opposed), −1.9 (2 at 3.74 Å, opposed), −0.5 (2 at 3.80 Å, opposed).", "All of one atom's couplings add up to: Cu +63.2, Au +63.2 meV. In such a sum each counts as positive where it favours this order. In the model, parallel spins lie 63 meV per spin above this order, with the structure held.", "In the model this order is stable against every small turn, so no spiral, canting or other order lies lower.", "In a classical Monte Carlo (UppASD) it orders at 87 K, against 245 K in mean field. The Curie–Weiss temperature is −245 K for these classical spins.", "Magnons, by UppASD's linear spin-wave theory without anisotropy: their band is 126 meV wide, and long waves travel at 51 km/s in the fastest direction and 9.2 in the slowest.", "The remaining notes are on the crystal's structure and ground state.", "Another structure of this formula, one from OQMD in space group P-1, lies 6 meV per atom below the crystal.", "The crystal has moments on Au, which has no U, and in our tests on such compounds the gap in r²SCAN+U was typically a third of HSE06's."]}, "run_times": {"this_property": ["r²SCAN+U single point, 2 runs (16 atoms, 48 k-points, spin-polarised): 18 s each on 4 vCPUs (AMD EPYC).", "r²SCAN+U single point, 11 runs (spin-polarised): from 12 s (16 atoms, 48 k-points) to 20 s (32 atoms, 24 k-points) on 16 vCPUs (AMD EPYC), summing to 2.9 min.", "UppASD, classical Heisenberg Monte Carlo temperature scan with the model's ground state and spin waves (4 spins and 12 couplings per cell, supercells of some thousands of spins): 61 s on 16 vCPUs (AMD EPYC).", "Together these used 65 vCPU-minutes."]}}